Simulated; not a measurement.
{"formula": "CaGeO3", "space_group": "P-1", "property": "relaxed structure and formation energy", "method": {"name": "r²SCAN", "program": "dft", "known_error": "On oxides and halides in our tests, it missed measured formation enthalpies by 0.07 eV per atom and volumes by 1% on average. Its competing phases and elements may have used one too. Put on one zero, their energies agreed within 0.13 meV per atom in nine of ten, but about one magnetic run in fifty ended in another state."}, "notes": ["A learned potential took the relaxation's first steps, and DFT finished it. No distortion of lower symmetry was looked for, except any that an order of spins or orbitals brings, so the crystal may be unstable against one.", "The hull is built from a list of measured and predicted phases of these elements, in the same method. Most of those were relaxed by a learned potential and then loosely by DFT, which in a few left the potential's cell as it was.", "A label such as Ca1 counts that element's sites, in the structure's order.", "A crystal with this formula and space group has been made, but this one began from another, predicted structure, and needn't have the same arrangement of atoms.", "The formation energy is relative to fcc Ca, diamond Ge and O₂ molecules.", "The relaxed crystal is itself among the listed phases, one from the Materials Project.", "The gap in r²SCAN is typically 20 to 30% too narrow, by our tests."], "structure": {"cell": {"a": 6.835, "b": 6.846, "c": 9.399, "alpha": 84.84, "beta": 70.65, "gamma": 77.32}, "sites": [["Ca", "2i", 0.0652, 0.4325, 0.1678], ["Ca", "2i", 0.2436, 0.2746, 0.4924], ["Ca", "2i", 0.2821, 0.8932, 0.8681], ["Ge", "2i", 0.1505, 0.9091, 0.2162], ["Ge", "2i", 0.2781, 0.7748, 0.4965], ["Ge", "2i", 0.4786, 0.4427, 0.8093], ["O", "2i", 0.0288, 0.2451, 0.7408], ["O", "2i", 0.0905, 0.1015, 0.0964], ["O", "2i", 0.0947, 0.6247, 0.5651], ["O", "2i", 0.1984, 0.9793, 0.3776], ["O", "2i", 0.2246, 0.5455, 0.9171], ["O", "2i", 0.3617, 0.8837, 0.6165], ["O", "2i", 0.3737, 0.3717, 0.2286], ["O", "2i", 0.4096, 0.7788, 0.104], ["O", "2i", 0.4803, 0.358, 0.634]], "relaxed_in": "r²SCAN", "before_relaxation": {"source": "a calculated one from the Alexandria database", "space_group": "P-1", "cell": {"a": 6.913, "b": 6.962, "c": 9.51, "alpha": 85.37, "beta": 70.51, "gamma": 77.55}, "sites": [["Ca", "2i", 0.0665, 0.4314, 0.1677], ["Ca", "2i", 0.2422, 0.2798, 0.4903], ["Ca", "2i", 0.2818, 0.8849, 0.87], ["Ge", "2i", 0.1499, 0.9075, 0.2194], ["Ge", "2i", 0.2782, 0.7756, 0.498], ["Ge", "2i", 0.479, 0.4405, 0.8093], ["O", "2i", 0.0251, 0.2499, 0.7361], ["O", "2i", 0.0889, 0.0976, 0.1003], ["O", "2i", 0.0946, 0.6261, 0.5663], ["O", "2i", 0.2004, 0.98, 0.38], ["O", "2i", 0.2237, 0.543, 0.9169], ["O", "2i", 0.3653, 0.8788, 0.6189], ["O", "2i", 0.3746, 0.3739, 0.2268], ["O", "2i", 0.4103, 0.7794, 0.1043], ["O", "2i", 0.4799, 0.3573, 0.6335]]}}, "values": {"formation_energy_eV_per_atom": -2.515, "energy_above_hull_meV_per_atom": 21, "cohesive_energy_eV_per_atom": 5.41, "band_gap_eV": 4.12, "gap_is_direct": false, "least_direct_gap_eV": 4.14, "density_g_per_cm3": 3.96, "volume_Å3_per_atom": 13.49, "magnetic_order": "none", "dimensions_of_bonding": 3, "is_polar": false, "nearest_neighbours_Å": {"Ge–O": 1.71, "Ca–O": 2.25}, "neighbours": {"Ca1": "6 O at 2.31 to 2.42 Å [CaO₆ octahedron, angles 76 to 101°]", "Ca2": "8 O at 2.33 to 2.88 Å [1 more O at 3.37 Å]", "Ca3": "7 O (6 at 2.25 to 2.64 and 1 at 3.04 Å) [1 more O at 3.48 Å]", "Ge1, Ge2 and Ge3": "4 O at 1.71 to 1.81 Å [GeO₄ tetrahedron, angles 101 to 121°]", "O1": "1 Ge at 1.72 Å and 3 Ca (1 at 2.32, 1 at 2.33 and 1 at 3.04 Å)", "O2, O3, O5 and O7": "1 Ge at 1.72 to 1.73 Å and 3 Ca at 2.31 to 2.58 Å", "O4, O8 and O9": "2 Ge at 1.78 to 1.81 Å (115 to 121° apart) and 1 Ca at 2.50 to 2.64 Å", "O6": "1 Ge at 1.71 Å and 3 Ca (1 at 2.25, 1 at 2.57 and 1 at 2.88 Å)"}, "shortest_distances_of_other_pairs_Å": {"Ge–Ge": 3.05, "Ca–Ge": 3.1, "Ca–Ca": 3.55}, "lowest_mixture_of_other_formulas": [{"formula": "CaGe2O5", "space_group": "Pbam", "share_of_atoms": 0.533, "formation_energy_eV_per_atom": -2.285, "structure_is_from": "the Materials Project"}, {"formula": "Ca2GeO4", "space_group": "Pnma", "share_of_atoms": 0.467, "formation_energy_eV_per_atom": -2.803, "structure_is_from": "the Materials Project"}], "energy_above_that_mixture_meV_per_atom": 12}, "measured": ["Measured: density 3.75 g/cm³ (wollastonite type).", "Measured: formation enthalpy -1280 kJ/mol, or -2.66 eV/atom (298 K, thermochemical tables).", "Measured: formation enthalpy -1280 kJ/mol (298 K, thermochemical tables).", "Measured: formation enthalpy -2.66 eV/atom (298 K, thermochemical tables).", "Measured: volume 14.31 Å³/atom (diffraction)."], "notes_on_the_results": {"notes": ["Through its 6 O, Ca1 shares edges with 4 Ca, and corners with 4 Ca (Ca–O–Ca 120 to 137°) and 6 Ge. Through its 8 O, Ca2 shares edges with 6 Ca and 2 Ge, and corners with 6 Ge. Through its 7 O, Ca3 shares edges with 4 Ca and 3 Ge, and corners with 4 Ca and 2 Ge. Through their 4 O, Ge1 and Ge2 each share edges with 2 Ca, and corners with 4 Ca and 2 Ge (Ge–O–Ge 115 to 121°). Through its 4 O, Ge3 shares an edge with 1 Ca, and corners with 6 Ca and 2 Ge (Ge–O–Ge 115 to 121°).", "The crystal lies 21 meV per atom above another structure of this formula, one from the Materials Project in space group I4_1/a. That structure has a formation energy of −2.536 eV per atom and 12.1 Å³ per atom, and is listed with 80 atoms in its primitive cell. On its own mesh of k-points, that structure's gap is 3.4 eV in r²SCAN. The Materials Project or the COD lists a sample in that space group.", "The CaGe₂O₅ in the mixture lies 2 meV per atom below a measured form, which is in space group P-1 (COD 8103645).", "No moments survive from a start with parallel spins.", "The band gap is indirect, from the zone-boundary point k = (0.5, 0.5, 0.5) to Γ. The least direct gap lies at Γ. Here k is in the reciprocal axes of the conventional cell."]}, "run_times": {"relaxation_and_ground_state": ["The learned potential PET-MAD, first guess at the structure, which DFT may not use (30 atoms): 22 s on 4 vCPUs (AMD EPYC).", "r²SCAN single point, 2 runs (30 atoms): 16 s (24 k-points, spin-polarised) and 26 s (120 k-points) on 16 vCPUs (AMD EPYC).", "r²SCAN relaxation (30 atoms, 24 k-points, 6 steps): 15 s on 16 vCPUs (AMD EPYC).", "r²SCAN single point with band energies, 2 runs (30 atoms, 24 k-points): 22 s (bands at 59 k-points) and 29 s (bands at 105 k-points) on 16 vCPUs (AMD EPYC).", "Together these used 30 vCPU-minutes."]}}